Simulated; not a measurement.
{"formula": "Li3Mn2Br8", "space_group": "C2/m", "property": "band gap", "method": {"name": "HSE06, without phonons or spin–orbit coupling", "program": "dft", "known_error": "In our tests HSE06 and r²SCAN disagreed on which magnets are half-metals, as on Co₂MnSi and Co₂FeSi, and we have no test of one spin's gap against measurement."}, "notes": ["HSE06 exaggerates a metal's splitting of the spins, and can make a half-metal of one that really has no such gap, or no moments.", "The calculation keeps the crystal's symmetry, so it could miss a gap that needs orbitals or charges to order, or atoms to pair.", "The remaining notes are on the crystal's structure and ground state.", "r²SCAN+U+rVV10 can choose the wrong magnetic order, or give one to a crystal that really has none."], "caution": "The crystal's structure or ground state is in some doubt; see the notes after the results.", "values": {"band_gap_eV": 0.0, "gap_of_one_spin_eV": 5.27, "sizes_of_the_largest_moments_within_atomic_spheres_μB": {"Mn": 4.26}}, "structure": {"cell": {"a": 13.131, "b": 7.767, "c": 6.696, "beta": 89.45}, "sites": [["Li", "2a", 0, 0, 0], ["Li", "4h", 0, 0.2492, 0.5], ["Mn", "4i", 0.2077, 0, 0.3236], ["Br", "4i", 0.1252, 0, 0.6626], ["Br", "4i", 0.3937, 0, 0.3193], ["Br", "8j", 0.1198, 0.245, 0.1665]], "relaxed_in": "r²SCAN+U+rVV10 (U = 1.7 eV on Mn)", "starting_structure": "a calculated one from the Alexandria database"}, "ground_state": {"method": "r²SCAN+U+rVV10", "program": "dft", "energy_above_hull_meV_per_atom": 109, "band_gap_eV": 0.0, "magnetic_order": "ferromagnetic"}, "notes_on_the_results": {"notes": ["It is a half-metal in HSE06: the minority spin has a gap of 5.27 eV, with the Fermi level about 0.7 eV above the gap's lower edge.", "In r²SCAN+U+rVV10 it is a half-metal too.", "The remaining notes are on the crystal's structure and ground state.", "The crystal comes out as a metal with its U, which suits insulators: a U favours moments, and an order of charges or orbitals that would open a gap can be missed."]}, "run_times": {"this_property": ["HSE06 single point with band energies (13 atoms, 50 k-points, bands at 12 k-points, spin-polarised): 95 s on 16 vCPUs (Intel Xeon).", "HSE06 single point with band energies (13 atoms, 50 k-points, bands at 12 k-points, spin-polarised): 41 s on 32 vCPUs (Intel Xeon).", "PBEsol+U single point, 2 runs (13 atoms, 9 k-points, spin-polarised): 7 to 9 s each on 4 vCPUs (Intel Xeon).", "PBEsol+U search for the lowest filling of the orbitals (13 atoms, 9 k-points, spin-polarised, light settings): 10 s on 4 vCPUs (Intel Xeon).", "Together these used 49 vCPU-minutes."]}}